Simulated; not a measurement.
{"formula": "C12H14Cl2N2O8", "space_group": "P-1", "property": "effective masses", "method": {"name": "r²SCAN+rVV10 without spin–orbit coupling or phonons, as the bare bands' conductivity masses, averaged over each edge's carriers at 300 K", "program": "The DFT code and BoltzTraP2 26.3.1"}, "notes": ["A carrier's mass is the harmonic mean over directions.", "The distance to the next band is the least at one k-point, among the states within 0.1 eV of the edge.", "A density-of-states mass gives the effective density of states at 300 K, and can lie under the conductivity mass where a band isn't parabolic.", "Values are capped at 50 mₑ. A heavier mass is only rough, and the interpolation's noise can make it far too light.", "Coordinates of k are in the reciprocal axes of the conventional cell.", "The remaining notes are on the crystal's structure and ground state.", "In a crystal of molecules, the gap in r²SCAN+rVV10 was typically 35 to 45% narrower than by G₀W₀ in our tests."], "caution": "Some of these results are doubtful; see the notes after them.", "values": {"electron_mass_mₑ": 2.1, "electron_masses_by_direction_mₑ": {"at 6° from [011]": 0.98, "at 23° from b": 2.5, "normal to the bc plane": "over 50"}, "electron_density_of_states_mass_mₑ": 4.8, "effective_density_of_conduction_states_at_300_K_per_cm3": 2.6e+20, "conduction_bottom_at": "zone-boundary point k = (0.5, −0.5, 0)", "distance_to_the_next_conduction_band_eV": 0.4, "hole_mass_mₑ": 38, "hole_masses_by_direction_mₑ": {"at 6° from the normal to the ac plane": 21, "at 19° from [101]": "over 50", "at 8° from [10−1]": "over 50"}, "hole_density_of_states_mass_mₑ": 26, "effective_density_of_valence_states_at_300_K_per_cm3": 3.3e+21, "valence_top_at": "zone-boundary point k = (0, 0.5, 0)", "distance_to_the_next_valence_band_eV": 0.0}, "structure": {"cell": {"a": 6.059, "b": 6.519, "c": 9.696, "alpha": 98.15, "beta": 95.5, "gamma": 99.54}, "sites": [["C", "2i", 0.0437, 0.1175, 0.0255], ["C", "2i", 0.0532, 0.7483, 0.55], ["C", "2i", 0.1387, 0.1781, 0.4122], ["C", "2i", 0.1651, 0.1366, 0.2724], ["C", "2i", 0.1773, 0.7573, 0.7929], ["C", "2i", 0.2117, 0.7153, 0.6539], ["H", "2i", 0.0469, 0.7876, 0.0352], ["H", "2i", 0.0788, 0.7173, 0.4406], ["H", "2i", 0.2231, 0.1585, 0.018], ["H", "2i", 0.2673, 0.1525, 0.4901], ["H", "2i", 0.2927, 0.7338, 0.8791], ["H", "2i", 0.3068, 0.0753, 0.2341], ["H", "2i", 0.3608, 0.6543, 0.6284], ["O", "2i", 0.2392, 0.2683, 0.7588], ["O", "2i", 0.4194, 0.4914, 0.1589], ["O", "2i", 0.4268, 0.7768, 0.3412], ["O", "2i", 0.4639, 0.8404, 0.1093], ["N", "2i", 0.0087, 0.1691, 0.1734], ["Cl", "2i", 0.4819, 0.2912, 0.7872]], "relaxed_in": "r²SCAN+rVV10", "starting_structure": "a measured one from the Crystallography Open Database"}, "ground_state": {"method": "r²SCAN+rVV10", "program": "dft", "energy_above_hull_meV_per_atom": 636, "magnetic_order": "none"}, "notes_on_the_results": {"notes": ["The conduction band comes within 0.02 eV of its bottom at the zone-boundary point k = (0, 0.5, 0) too.", "Electrons, whose edge lies at the zone-boundary point k = (0.5, −0.5, 0): 0.98 mₑ at 6° from [011], 2.46 at 23° from b and 160 normal to the bc plane, with a harmonic mean of 2.10. Their band comes within 0.02 eV of that edge at the zone-boundary point k = (0, 0.5, 0), where the gap counts as direct. Their density-of-states mass, with all bands and valleys, is 4.76 mₑ. At the edge's own wavevector, the next band lies 0.59 eV higher. Among the states within 0.1 eV of the edge, that vertical distance falls to about 0.40 eV.", "Holes, whose edge lies at the zone-boundary point k = (0, 0.5, 0): 21.3 mₑ at 6° from the normal to the ac plane, 56 at 19° from [101] and 66 at 8° from [10−1], with a harmonic mean of 37.6. Their density-of-states mass, with all bands and valleys, is 25.8 mₑ. At the edge's own wavevector, the next band lies 0.01 eV lower. Among the states within 0.1 eV of the edge, that vertical distance falls to zero."], "on_the_method": {"known_error": "We have no test on crystals of molecules or on bands as narrow as its holes', whose masses depend strongly on the functional, and whose real carriers often hop as small polarons."}}, "run_times": {"this_property": ["r²SCAN+rVV10 single point with band energies, 6 runs (38 atoms, 30 k-points): from 6 s (bands at 1 k-point) to 36 s (bands at 320 k-points) on 16 vCPUs (AMD EPYC), summing to 2.1 min.", "BoltzTraP2, band interpolation and Boltzmann transport (38 atoms, 8 bands, 623 irreducible k-points): 9 s on 4 vCPUs (Intel Xeon).", "Together these used 34 vCPU-minutes."]}}